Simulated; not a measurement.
{"material": "amorphous Ge₁₅S₆₈Te₁₇", "family": "selector and phase-change alloys", "design": {"base": "S", "second": "Te", "second_percent": 17, "third": "Ge", "third_percent": 15, "fourth": null, "fourth_percent": 0}, "nominal_atomic_percent": {"Ge": 15.0, "S": 68.0, "Te": 17.0}, "method": "A learned potential (a NEP) cooled 6 melts of about 100 atoms (starting temperature 1200 K) at 0.7 K/ps, under 0.3 GPa, and another, PET-MAD, annealed them. r²SCAN+rVV10 then relaxed each glass's atoms and volume at 0 K. The melts were cooled under a load, which was chosen to bring six trial glasses near their measured densities. So fast a quench leaves more disorder than a real glass has, and the composition may really crystallise or unmix. VASP then calculated the cells in r²SCAN+rVV10 at one k-point, without spin. A cell counts as relaxed if no force is over 0.15 eV/Å. A learned potential proposes how the ions follow a strain or a field, and directions in which it slides are pinned. That can leave one cell's modulus a fifth too high. The moduli are Voigt's averages, an upper bound. Neighbours are counted within 0.4 Å of the sum of their covalent radii but not across four-membered rings, and their means are over the atoms. The mean bond length averages each kind of bond's median. The formation energy is from the elements' crystals and molecules, whose runs had their own cutoff and k-meshes, with no correction. The electrons' responses are plain r²SCAN's. The spectrum is of independent electrons on a finer mesh, with the empty bands raised by HSE06's shift. Tauc's line is fitted where α is 100,000 to 400,000 per cm. The index is at 1550 nm, from that spectrum alone. The index leaves out the defects' absorption, below the Tauc gap or under 0.25 eV in r²SCAN. A nearly gapless cell's index can be a fifth from the others'.", "check_against_measurements": {"summary": "Against measurements on chalcogenide films and glasses, this method's mean error, and its root-mean-square error in a change, were: density 3% low and 4% (32 cases, and 1 with no value); Young's modulus 14% low and 20% (32 cases); index 7% high and 11% (18 cases); dielectric constant κ 4% high and 24% (8 cases, and 2 with no value); Tauc gap 22% low and 29% (27 cases). Over amorphous materials of all sorts, they were 1% high and 2% for 50 bond lengths, and 1% high and 13% for 53 coordination numbers. Between like materials the Tauc gap did no better than predicting no change. There were too few cases to judge dielectric constant κ. No formation energy or thermal conductivity was compared.", "properties": {"density": {"bar": "met", "least_change_taken_as_resolved": "10%"}, "Young's modulus": {"bar": "missed, with an error in a change of 20%, against a bar of 13% and 44% for predicting no change", "least_change_taken_as_resolved": "22%"}, "refractive index": {"bar": "missed, with an error in a change of 11%, against a bar of 3.5% and 22% for predicting no change", "least_change_taken_as_resolved": "13%"}, "mean bond length": {"bar": "missed, with an error in a change of 2.7% among films, against a bar of 2% and 22% for predicting no change", "least_change_taken_as_resolved": "4%"}, "mean coordination number": {"bar": "missed, with an error in a change of 13% (15% among films), against a bar of 10% and 69% for predicting no change", "least_change_taken_as_resolved": "17%"}}, "failed": {"Tauc gap, between like materials": "an error in a change of 29%, against a bar of 9% and 24% for predicting no change"}}, "remarks": ["Tauc's line is fitted to the cells' mean r²SCAN spectrum of independent electrons, raised by that much, where α is 100,000 to 400,000 cm⁻¹."], "density_g_per_cm3": {"mean": 3.134, "standard_error": 0.013, "cells": 5}, "youngs_modulus_gpa": {"mean": 13.495, "standard_error": 1.012, "cells": 5}, "refractive_index": {"mean": 2.445, "standard_error": 0.019, "cells": 4}, "static_dielectric_constant": {"mean": 8.095, "standard_error": 0.47, "cells": 2}, "tauc_gap_ev": {"mean": 1.503, "standard_error": 0.058, "cells": 4}, "mean_coordination": {"mean": 2.32, "standard_error": 0.011, "cells": 5}, "mean_bond_length_angstrom": {"mean": 2.269, "standard_error": 0.004, "cells": 5}, "formation_energy_ev_per_atom": {"mean": -0.067, "standard_error": 0.002, "cells": 5}, "reuss_lower_bound_on_youngs_modulus_gpa": 11.58, "neighbours": {"Ge": {"S": {"number": 4.0, "median_distance_angstrom": 2.241}}, "S": {"Ge": {"number": 0.882, "median_distance_angstrom": 2.241}, "S": {"number": 0.735, "median_distance_angstrom": 2.053}, "Te": {"number": 0.371, "median_distance_angstrom": 2.427}}, "Te": {"S": {"number": 1.482, "median_distance_angstrom": 2.427}, "Te": {"number": 0.682, "median_distance_angstrom": 2.799}}}, "spectrum": {"note": "Near and below the gap it includes the defect states that so fast a quench leaves.", "photon_energy_ev": [0.5, 1.0, 1.5, 2.0, 2.5, 3.0, 3.5, 4.0, 4.5], "epsilon_2": [0.0, 0.355, 0.934, 1.267, 2.659, 3.857, 5.171, 5.728, 5.533]}, "notes_on_the_results": {"remarks": ["Cell 2 gave no response to a field. Its gap in r²SCAN is under 0.25 eV, which is too narrow for a finite field.", "Cell 3 gave no response to a field. Its ε∞ was very uneven or far too large, as a level in the gap can make it, and is left out.", "Cell 6 gave no relaxation. The relaxation stalled.", "HSE06's highest filled and lowest empty levels at Γ, which may be a defect's, lie 1.51, 0.54, 1.28, 1.52 eV apart in the cells. It puts the six levels on each side of the gap 0.53 eV further apart, on average, than r²SCAN does.", "The cells' own indices are 2.421, 2.483, 2.471, 2.405, and those cells' mean density is 3.134 g/cm³."]}, "run_times": ["melt and quench on a learned NEP in LAMMPS, and an anneal on PET-MAD-S 1.6, 6 runs (100 atoms): 1,044 to 1,214 s each on 4 vCPUs (AMD EPYC).", "r²SCAN+rVV10 relaxation in VASP, 6 runs (100 atoms): 752 to 1,993 s each on 16 vCPUs (AMD EPYC, Intel Xeon).", "r²SCAN response to a field in VASP, 3 runs (100 atoms): 1,267 to 2,350 s each on 16 vCPUs (AMD EPYC, Intel Xeon).", "r²SCAN+rVV10 force constants in VASP, 3 runs (100 atoms): 550 to 746 s each on 16 vCPUs (AMD EPYC).", "r²SCAN+rVV10 elastic constants in VASP, 5 runs (100 atoms): 1,075 to 2,177 s each on 16 vCPUs (AMD EPYC).", "HSE06 levels in VASP, 4 runs (100 atoms): 177 to 268 s each on 16 vCPUs (AMD EPYC, Intel Xeon).", "r²SCAN optical spectrum in VASP, 4 runs (100 atoms): 528 to 980 s each on 16 vCPUs (AMD EPYC).", "r²SCAN response to a field in VASP, with no result: 156 s on 16 vCPUs (AMD EPYC)."]}